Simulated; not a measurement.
{"formula": "HgO", "space_group": "P3_221", "property": "Seebeck coefficient against doping and temperature", "of": {"carriers": "holes"}, "method": {"name": "Boltzmann equation at a constant relaxation time, on r²SCAN's bands with spin–orbit coupling and without rVV10", "program": "The DFT code and BoltzTraP2 26.3.1", "known_error": "In our only tests with gaps over 1 eV in r²SCAN, on three oxides and TiCoSb, whose gaps reach 2.2 eV, it fell short of all 14 measured coefficients, typically by a third. Our checks add no k-points between the lines that a note describes, so a value can occasionally be off by several times what they show, above all where many bands cross near an edge, as in a supercell."}, "notes": ["Each mass is that of one parabolic band with as many holes and the same conductivity or Seebeck coefficient.", "The values without an axis are for grains of all orientations side by side.", "While one sign of carrier conducts, the coefficient depends on how the relaxation time changes with energy, and not on its length. The second set of values has scattering in proportion to the density of states, which in doped crystals missed measurements by more, nearly always falling short, and sometimes had the wrong sign.", "Doping only moves the Fermi level in the static crystal's bands, which is crude at 10²¹ per cm³. Phonon drag and polarons are left out, and whether the crystal can be so doped or so heated isn't calculated.", "The remaining notes are on the crystal's structure and ground state.", "The gap in r²SCAN+rVV10 is typically 20 to 30% too narrow, by our tests."], "caution": "Some of these results are doubtful; see the notes after them.", "structure": {"cell": {"a": 3.567, "c": 8.732}, "sites": [["Hg", "3a", 0.2426, 0, "2/3"], ["O", "3b", 0.537, 0, "1/6"]], "relaxed_in": "r²SCAN+rVV10", "starting_structure": "a calculated one from the Materials Project"}, "values": {"net_doping_per_cm3": [1e+18, 1e+19, 1e+20, 1e+21], "seebeck_coefficient_microvolt_per_K": {"300 K": [677, 480, 286, 126], "600 K": [777, 578, 381, 193], "900 K": [816, 623, 425, 230]}, "seebeck_coefficient_with_scattering_by_density_of_states_microvolt_per_K": {"300 K": [607, 409, 217, 67], "600 K": [708, 510, 314, 134], "900 K": [733, 568, 370, 181]}, "seebeck_coefficient_by_axis_microvolt_per_K": {"a": {"300 K": [674, 476, 284, 123], "600 K": [774, 576, 379, 191], "900 K": [814, 620, 422, 227]}, "c": {"300 K": [682, 484, 290, 129], "600 K": [780, 582, 385, 196], "900 K": [818, 626, 428, 233]}}, "conductivity_over_relaxation_time_1e18_per_ohm_m_s": {"300 K": [0.015, 0.15, 1.5, 13], "600 K": [0.012, 0.12, 1.2, 11], "900 K": [0.01, 0.1, 1.0, 9.4]}, "conductivity_over_relaxation_time_by_axis_1e18_per_ohm_m_s": {"a": {"300 K": [0.013, 0.13, 1.3, 11], "600 K": [0.01, 0.1, 1.0, 9.4], "900 K": [0.0082, 0.082, 0.81, 7.7]}, "c": {"300 K": [0.02, 0.2, 2.0, 18], "600 K": [0.017, 0.17, 1.7, 16], "900 K": [0.014, 0.14, 1.4, 13]}}, "undoped_seebeck_coefficient_microvolt_per_K": {"900 K": -416}, "undoped_seebeck_coefficient_with_scattering_by_density_of_states_microvolt_per_K": {"900 K": -880}, "undoped_seebeck_coefficient_by_axis_microvolt_per_K": {"a": {"900 K": -304}, "c": {"900 K": -508}}, "undoped_conductivity_over_relaxation_time_1e18_per_ohm_m_s": {"900 K": 0.0011}, "undoped_conductivity_over_relaxation_time_by_axis_1e18_per_ohm_m_s": {"a": {"900 K": 0.00073}, "c": {"900 K": 0.0018}}, "undoped_carriers_of_each_sign_per_cm3": {"900 K": 2.9e+16}, "fermi_level_below_the_valence_band_top_eV": {"300 K": [-0.14, -0.08, -0.01, 0.07], "600 K": [-0.34, -0.22, -0.1, 0.04], "900 K": [-0.57, -0.39, -0.21, -0.02]}, "conductivity_mass_in_electron_masses": {"300 K": [1.9, 1.9, 1.9, 2.1], "600 K": [2.3, 2.3, 2.3, 2.5], "900 K": [2.8, 2.8, 2.8, 3.0]}, "seebeck_mass_in_electron_masses": {"300 K": [4.2, 4.2, 4.2, 4.8], "600 K": [4.5, 4.5, 4.5, 4.5], "900 K": [4.2, 4.2, 4.2, 4.1]}, "highest_power_factor_over_relaxation_time_1e10_W_per_m_K2_s": {"300 K": 21, "600 K": 43, "900 K": 50}, "doping_at_that_power_factor_per_cm3": {"300 K": 1e+21, "600 K": 1e+21, "900 K": 1e+21}, "seebeck_coefficient_at_that_power_factor_microvolt_per_K": {"300 K": 126, "600 K": 193, "900 K": 230}, "gap_of_these_bands_eV": 1.56}, "ground_state": {"method": "r²SCAN+rVV10", "program": "dft", "energy_above_hull_meV_per_atom": 0, "magnetic_order": "none"}, "notes_on_the_results": {"notes": ["The bands have a gap of 1.56 eV, against a gap of 1.58 eV without spin–orbit coupling.", "Within 0.3 eV of their top, the valence bands have maxima at a point near k = (0.2, 0, 0.4) (6 valleys, with one spin), at a point near k = (0.23, 0, 0.38) (6 valleys, with one spin, 0.06 eV lower), at a point near k = (0, 0, 0.25) (2 valleys, with one spin, 0.12 eV lower), at H (2 valleys, 0.14 eV lower) and further off at other points. Here k is in the reciprocal axes of the conventional cell. Valleys with a barrier of under 15 meV between them count as one. Where the coupling parts the spins, a valley that is named for a point may lie beside it. Where two bands cross, the interpolation can make the crossing look like a valley.", "The sums count the calculated bands' states within 1.2 eV of the band edges, with BoltzTraP2's limit on the Fermi function's argument (fd._FD_XMAX) set to 60. For the second set, our script finds the mean squared velocity at each energy in bins of 0.005 meV, on up to eight randomly shifted k-meshes.", "BoltzTraP2 interpolated the bands from 445 k-points that symmetry leaves distinct, and misses further points near the edges by about 1 meV. The crystal's lattice planes lie up to 8.7 Å apart, so each k-point near a band edge was put on a line of 20 across the zone, at right angles to those planes. As a check, the sums were repeated with lines of half as many, and with a Fourier series that is smoother from one line to the next, each time with other random shifts. That changes the given tables of Seebeck coefficients and conductivities by 1% or less, with a coefficient's size taken as at least 86 μV/K and at most 500.", "At 900 K and light doping, the undoped crystal's own electrons and holes shrink the second set's values. Those values then hang on the gap.", "The undoped values hang on the gap, and the coefficient above all on the assumption that electrons and holes have the same relaxation time. At 900 K they hold only for a perfect crystal, since a real one's defects can outnumber so few carriers. At 300 and 600 K so few carriers cross the gap that they aren't given.", "The highest power factor is sought among the dopings of 10¹⁷ to 10²¹ per cm³ that give the coefficient the carriers' own sign, and leave the Fermi level within 0.5 eV of the gap. At 300, 600 and 900 K it is still rising at one of those limits."]}, "run_times": {"this_property": ["r²SCAN single point, 2 runs (6 atoms): 4 s (144 k-points) and 8 s (540 k-points) on 4 vCPUs (AMD EPYC).", "r²SCAN single point with band energies, 3 runs (6 atoms, 144 k-points): from 5 s (bands at 21 k-points) to 9 s (bands at 70 k-points) on 4 vCPUs (AMD EPYC), summing to 19 s.", "r²SCAN+SOC single point with band energies, 2 runs (6 atoms, 144 k-points): 11 s (bands at 60 k-points) and 29 s (bands at 106 k-points) on 16 vCPUs (AMD EPYC).", "r²SCAN+SOC single point with band energies, 2 runs (6 atoms, 144 k-points): 4.3 min (bands at 163 k-points) and 4.5 min (bands at 162 k-points) on 4 vCPUs (Intel Xeon).", "BoltzTraP2, band interpolation and Boltzmann transport, 3 runs (6 atoms, 12 bands): from 29 s (230 irreducible k-points) to 47 s (445 irreducible k-points) on 4 vCPUs (AMD EPYC), summing to 1.9 min.", "BoltzTraP2, band interpolation and search for valleys (6 atoms, 12 bands, 126 irreducible k-points): 2 s on 4 vCPUs (AMD EPYC).", "Together these used 56 vCPU-minutes."]}}